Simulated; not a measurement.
{"formula": "NdRuAsO", "space_group": "P4/nmm", "property": "surface energy and work function", "of": {"face": "(0 0 1)", "terminations": ["As, with 2 Ru at 1.30 Å beneath it as cut", "Nd, with 2 O at 1.15 Å beneath it as cut"]}, "method": {"name": "r²SCAN on a slab", "program": "our DFT code", "known_error": "In our r²SCAN tests, work functions were 0.2 eV too low on average and up to 0.7 (37 faces of 16 crystals), and five elements' mean surface energies within 21% of measurement; compounds' are untested."}, "notes": ["The surface stress is rough: in our test on one face of a metal, it went from 0.8 to 1.9 N/m with the mesh and the thickness.", "The cut breaks 23.9 Nd–As (3.38 Å) bonds per nm², for the two new faces together.", "The slab's two sides differ, so its energy and stress are their means, and any pair of numbers is in the order of the terminations.", "The slab is bare and stoichiometric. A learned potential (PET-OMat) chose its cut and starting positions, from which r²SCAN relaxed it, with its middle held. A reconstruction may have been missed, and no other thickness was tried.", "The remaining notes are on the crystal's structure and ground state.", "Nd is calculated as trivalent, with its 4f electrons held in the core, so their moment and levels are left out. Its PAW file is pslibrary's, regenerated with an added f projector that was set by agreement with VASP."], "structure": {"origin_choice": 2, "cell": {"a": 4.089, "c": 8.388}, "sites": [["Nd", "2c", 0.25, 0.25, 0.3624], ["Ru", "2a", 0.75, 0.25, 0], ["As", "2c", 0.25, 0.25, 0.8455], ["O", "2b", 0.75, 0.25, 0.5]], "relaxed_in": "r²SCAN", "starting_structure": "a calculated one from the Materials Project", "slab": {"atoms": 16, "thickness_A": 16.8, "surface_cell": {"a": 4.09, "b": 4.09, "gamma": 90.0}}}, "values": {"mean_surface_energy_J_per_m2": 1.26, "work_function_eV": [5.08, 3.56], "mean_tensile_surface_stress_averaged_over_directions_N_per_m": -1.0, "outer_atoms_move_out_from_slab_middle_A": [{"As": -0.05}, {"Nd": -0.27}]}, "ground_state": {"method": "r²SCAN", "program": "our DFT code", "energy_above_hull_meV_per_atom": 0, "magnetic_order_without_4f_moments": "none"}, "run_times": {"this_property": ["The learned potential PET-OMat, first guess at the structure, which DFT may not use (8 atoms): 11 s on 4 vCPUs (AMD EPYC).", "The learned potential PET-OMat, screening and relaxations of candidate slabs, 3 runs (at most 112 atoms): from 28 s (1 face) to 5.2 min (13 faces) on 16 vCPUs (AMD EPYC), summing to 6.3 min.", "Our DFT code, r²SCAN relaxation in a fixed cell, 3 runs (cell with vacuum): from 18 s (16 atoms, 81 k-points, 5 steps) to 63 s (24 atoms, 36 k-points, 7 steps) on 16 vCPUs (Intel Xeon), summing to 2.0 min.", "Our DFT code, r²SCAN single point, 3 runs (cell with vacuum): from 15 s (16 atoms, 196 k-points) to 76 s (24 atoms, 84 k-points) on 16 vCPUs, summing to 1.9 min.", "Our DFT code, r²SCAN single point, 3 runs (8 atoms): from 17 s to 1.8 min (both of those: 1,568 k-points) on 4 vCPUs (Intel Xeon), summing to 3.4 min.", "Together these used 3.0 vCPU-hours.", "These runs were for 3 cuts of its faces together."]}}